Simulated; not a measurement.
{"formula": "BaAg2SiSe2S2", "space_group": "C2", "property": "dielectric response", "method": {"name": "r²SCAN perturbation theory for the field, and r²SCAN+rVV10 finite displacements for the vibrations, at 0 K", "program": "dft", "known_error": "In our tests against measurements, in r²SCAN, electronic permittivities over 5, in transition metals' compounds, were typically 16% too high (12 crystals), and static ones under 20 in those compounds were 13% off (10, mostly measured at room temperature)."}, "notes": ["In our tests on crystals that have gaps under 1.5 eV and no Pb or Bi, the electronic permittivity was up to 40% off.", "The indices and the reflectance, at normal incidence, hold well below the gap and above the vibrations, and the polarisability is by Clausius and Mossotti's relation. A single permittivity is a mean over directions, and the single index and the reflectance follow from the mean electronic permittivity. The principal indices are listed lowest first, and the birefringence is their spread.", "Tensors have x along a and y in the plane of a and b, and a Born tensor is that of the atom at its site's listed position, with a row for each direction of the field.", "The listed frequencies are harmonic, at Γ and transverse, with each degenerate set given once. Stability away from Γ wasn't calculated.", "The static permittivity is for a cell that keeps its shape, so it leaves out any part from a piezoelectric strain.", "The remaining notes are on the crystal's structure and ground state.", "r²SCAN+rVV10 puts Cu's and Ag's filled d levels too high, so such a compound's gap is typically 0.6 to 1.1 eV too narrow, and can close."], "caution": "Some of these results are doubtful; see the notes after them.", "structure": {"cell": {"a": 10.534, "b": 6.846, "c": 7.009, "beta": 130.06}, "sites": [["Ag", "4c", 0.197, 0, 0.6848], ["Ba", "2a", 0, 0.0231, 0], ["Si", "2b", 0, 0.4932, 0.5], ["Se", "4c", 0.1475, 0.6894, 0.8432], ["S", "4c", 0.1583, 0.3188, 0.48]], "relaxed_in": "r²SCAN+rVV10", "starting_structure": "a calculated one from the Open Quantum Materials Database"}, "values": {"static_permittivity": 11.3, "electronic_permittivity": 6.18, "ionic_permittivity": 5.08, "refractive_index": 2.49, "principal_refractive_indices": [2.368, 2.513, 2.57], "birefringence": 0.202, "reflectance_below_the_gap": 0.182, "electronic_polarisability_Å3_per_formula_unit": 29.2, "static_permittivity_tensor": [[10.3, 0, -1.3], [0, 10.5, 0], [-1.3, 0, 12.9]], "electronic_permittivity_tensor": [[5.76, 0, -0.29], [0, 6.6, 0], [-0.29, 0, 6.17]], "born_charges_e": [{"site": "Ag", "mean": 1.08, "tensor": [[0.92, -0.08, -0.3], [0.06, 1.29, 0.13], [-0.32, 0.2, 1.04]]}, {"site": "Ba", "mean": 2.79, "tensor": [[3.0, 0, 0.01], [0, 2.47, 0], [0.05, 0, 2.9]]}, {"site": "Si", "mean": 2.8, "tensor": [[2.77, 0, 0.27], [0, 2.98, 0], [0.18, 0, 2.66]]}, {"site": "Se", "mean": -1.87, "tensor": [[-1.46, 0.24, 0], [0.27, -1.94, -0.48], [0.08, -0.32, -2.19]]}, {"site": "S", "mean": -2.01, "tensor": [[-2.34, 0.43, 0.16], [0.62, -2.07, -0.3], [0.12, -0.17, -1.63]]}], "infrared_active_frequencies_cm-1": [36, 44, 48, 53, 60, 77, 100, 122, 122, 140, 150, 166, 166, 170, 209, 257, 266, 304, 408, 474, 510], "permittivity_that_each_adds": [0.0, 0.06, 0.09, 0.22, 0.28, 1.42, 0.54, 0.44, 0.84, 0.07, 0.12, 0.01, 0.05, 0.01, 0.16, 0.1, 0.06, 0.03, 0.2, 0.21, 0.18], "other_optical_frequencies_cm-1": [], "highest_polar_longitudinal_frequency_cm-1": 534}, "ground_state": {"method": "r²SCAN+rVV10", "program": "dft", "energy_above_hull_meV_per_atom": 12, "magnetic_order": "none"}, "notes_on_the_results": {"notes": ["The least direct gap is only 1.30 eV in r²SCAN+rVV10, whose gaps are usually too narrow, so the electronic permittivity and the figures that grow with it may be too large. In our tests r²SCAN's ε∞ was 7% above measurement in GaAs, but 29% in Cu₂O, whose band edge has d states.", "Of the 5.08 that the ions add to the mean permittivity, 1.42 comes from the vibration at 77 cm⁻¹ (kinetic energy 54% Ag, 24% Se and 16% Ba), 0.84 from that at 122 cm⁻¹ (47% Ba, 22% Se and 16% S) and 0.54 from that at 100 cm⁻¹ (31% Se, 29% Ba and 29% Ag). The lowest vibration that adds 0.1 or more is at 53 cm⁻¹ (54% Ag, 26% Ba and 11% S), and adds 0.22. The polar vibrations' mean frequency, weighted by what each adds and taken over inverse squares, is 92 cm⁻¹. That leaves out those under 48 cm⁻¹, which together add only 0.07.", "The lowest optical vibration's kinetic energy is 94% Ag, and the highest one's 62% Si and 38% S."]}, "run_times": {"this_property": ["r²SCAN+rVV10 finite-difference Γ-point phonons with their ground state (8 atoms, 5×5×5 k-mesh): 2.2 min on 16 vCPUs (Intel Xeon).", "r²SCAN DFPT permittivity and Born charges with their ground state (8 atoms, 5×5×5 k-mesh, further k-points of its own for the field's response): 79 s on 16 vCPUs (Intel Xeon).", "Together these used 57 vCPU-minutes."]}}